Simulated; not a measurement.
{"material": "amorphous SiO₂/largely crystalline HfO₂ with an oxide layer of 50% Al and 50% Ho, at 10.9×10¹⁴ cations/cm²", "family": "thinner and thicker dipole layers between amorphous silica and largely crystalline hafnia", "design": {"dopant": "Al", "codopant": "Ho", "share": 50, "cations": 12}, "added_cations_1e14_per_cm2": {"Al": 5.44, "Ho": 5.44}, "method": "Learned potentials made this structure. NEP89 quenched the two films, and PET-MAD relaxed them, and then, with every mass set to 25 u, melted the middle of the stack at 5000 K, held it at 3200 K for 4.5 ps, cooled it to 1400 K in 9 ps and then to 100 K, and relaxed it. r²SCAN in our DFT code at 500 eV (PAW, Γ point, dipole correction) then relaxed it for up to 12 steps, towards 0.12 eV/Å. Atoms tagged 0 stayed where the potentials put them, and those tagged 2 moved as one body. The undoped stacks' and crystalline oxides' values were calculated beforehand in our DFT code, with the same PAW files. A threshold shift is the vacuum step of a blank, which is the same stack with a layer of HfO₂, less this stack's. The learned potential is poor for open 4f shells, so it melted Y in place of Ho, and only the DFT relaxation tells the two apart. There Ho is trivalent, with its 4f electrons held in the core, so their levels are left out of the gap. The blank's layer has as many cations as this one. What HSE06 adds to the blank is taken from a blank with eight. No cell was tested for whether bonds still join the silica to the hafnia.", "check_against_measurements": "At this dose the method failed its check. With La, Al and Y, mean shifts from the blank were 0.37 V off, where predicting no shift gives 0.29, though the three came out in the measured order. From the stack with no layer, which wasn't the check's zero, they were 0.20 V off. The measured values were interpolated or scaled from other doses, and the other elements and quantities are unchecked at this one. Measured with Al alone, in other stacks: +40 mV for each 10¹⁴/cm² (Suarez-Segovia et al., IEEE Electron Device Letters), and +0.12 V for 0.56 nm of its oxide (Zheng et al., IEEE Transactions on Electron Devices, 2022). No measured shift was compared for Ho.", "limits": "There is no silicon channel, gate metal or fixed charge, and the layer was put at the interface by hand. The potentials have no explicit long-range electrostatics. PET-MAD's energies favour large dipoles more than r²SCAN's do, so it probably exaggerates differences between layers. The slab's free faces can set its gap. The melt's height is fixed by an assumed volume for each oxide, which the added thickness mostly repeats.", "note": "This is one small glass. Its step scatters from glass to glass by 0.6 to 1.2 V, depending on the layer, so only the mean of many is a prediction. A state's shares are as our DFT code divides it among the atoms, and another division would give other shares.", "caution": "Some of these results are doubtful; see the notes after them.", "zero_of_the_shifts": "The blank only adds HfO₂ to HfO₂, which should shift nothing, yet its vacuum step lies 0.41 ± 0.05 V from that of the stack with no layer, for an unknown cause. So the zero of these shifts is unsure by about that much, and those from the blank were mostly more negative than the measured ones. This layer's mean shift is negative from the blank and positive from the stack with no layer, so the calculation doesn't show which way it moves a threshold.", "threshold_shift_of_all_cells_V": {"mean": -0.282, "standard_error": 0.087, "cells": 128, "mean_from_the_stack_with_no_layer": 0.128}, "r2SCAN": {"vacuum_step_hafnia_less_silica_eV": -0.327, "slab_gap_eV": 4.099, "highest_filled_state_shares": {"O": 0.95, "Si": 0.0, "Hf": 0.05, "Ho": 0.0, "Al": 0.0}, "lowest_empty_state_shares": {"O": 0.57, "Si": 0.06, "Hf": 0.26, "Ho": 0.08, "Al": 0.03}, "threshold_shift_V": -1.428, "largest_force_left_eV_per_angstrom": 0.378, "dopants": {"Al": {"effective_coordination_number": 4.37, "oxygen_bond_angstrom": 1.825, "share_of_its_oxygens_on_Si": 0.43, "share_of_its_oxygens_on_Hf": 0.57}, "Ho": {"effective_coordination_number": 4.95, "oxygen_bond_angstrom": 2.226, "share_of_its_oxygens_on_Si": 0.5, "share_of_its_oxygens_on_Hf": 0.61}}, "Si_O_Si_bridges": 39, "oxygens_on_one_Si": 19, "O_O_bonds": 0}, "structure_from_the_learned_potentials": {"cell_angstrom": [10.5, 10.5, 30.0], "elements": "O O O O O O O O O Si O O Si Si O Si Si Si O O O O O O O Si O O O O O Si O O O O O O O O O O Si Si Si O Si O O O Si O O O Si Si O O Si Si Si O Si O Si Si O O Si O Si Si O Hf O O Hf Hf Hf O O Hf Hf O O O O Hf O O O O Hf Hf Hf Hf Hf O O O O Hf Hf O O O Hf O Hf O O O Hf Hf O O Hf O O Hf O Hf O O O Hf Hf O O O O O O Hf O O O O O O O O O O O Ho O Ho Al Ho O O Al O O Ho O O O Al Al O O Al O O O O O O Ho Al Ho O", "tags": "011011101101010001010010001001110010000111001101111111010001000001001111211122121221111211221111112221122222122211212222221212211111221222121111111111111111111111111111111111", "positions_angstrom": [[2.528, 2.356, 7.892], [2.998, 5.557, 10.369], [8.794, 2.089, 11.218], [9.384, 2.866, 5.62], [5.354, 8.774, 10.843], [2.978, 2.836, 12.176], [10.259, 4.318, 11.967], [5.701, 1.542, 8.278], [3.827, 1.604, 10.078], [2.164, 6.909, 10.104], [9.777, 0.232, 5.889], [0.66, 6.627, 10.698], [1.121, 2.605, 8.666], [9.55, 2.929, 12.394], [4.651, 5.591, 5.35], [5.046, 5.304, 8.504], [5.757, 1.38, 6.665], [8.709, 9.601, 9.755], [10.267, 6.33, 7.705], [8.553, 4.642, 15.416], [6.161, 8.542, 8.007], [0.676, 4.146, 8.51], [1.674, 5.377, 18.986], [8.3, 8.687, 6.338], [2.06, 7.514, 8.49], [2.782, 2.344, 6.274], [2.832, 8.082, 11.044], [6.246, 7.569, 5.564], [6.214, 5.723, 7.472], [7.76, 8.242, 10.016], [9.703, 9.756, 11.064], [9.893, 5.756, 11.243], [2.756, 3.814, 5.586], [6.211, 10.37, 6.19], [6.156, 2.116, 10.947], [10.495, 1.789, 7.825], [9.468, 9.701, 8.344], [2.093, 6.323, 6.181], [4.251, 1.66, 6.052], [7.221, 0.263, 12.61], [1.263, 2.176, 10.192], [6.968, 2.373, 15.508], [6.706, 8.83, 6.51], [8.045, 3.649, 6.206], [4.2, 8.191, 11.941], [0.168, 1.877, 12.936], [3.29, 5.213, 6.168], [10.258, 9.963, 16.262], [8.283, 3.169, 13.388], [5.389, 6.557, 9.561], [7.443, 1.167, 11.253], [5.232, 3.947, 9.466], [7.609, 0.276, 9.904], [8.988, 6.647, 12.19], [1.117, 7.121, 7.219], [9.941, 3.864, 16.008], [1.428, 1.684, 5.625], [7.371, 4.934, 5.378], [9.78, 4.975, 8.471], [2.565, 1.712, 11.088], [6.162, 5.963, 5.867], [6.855, 2.518, 6.229], [9.676, 9.382, 6.773], [8.59, 4.231, 7.646], [10.389, 1.69, 6.193], [6.139, 8.031, 9.579], [3.717, 4.89, 7.698], [0.492, 8.458, 6.528], [7.401, 3.72, 14.606], [9.108, 5.285, 9.891], [5.211, 2.294, 9.617], [10.398, 8.93, 14.983], [3.534, 9.181, 24.65], [3.223, 0.958, 16.8], [10.492, 8.01, 20.392], [8.715, 3.379, 20.223], [1.785, 2.78, 24.22], [1.786, 8.029, 24.218], [8.324, 6.293, 17.036], [7.037, 6.74, 24.586], [2.112, 7.874, 18.547], [3.534, 5.365, 23.12], [5.286, 8.028, 24.218], [3.401, 0.212, 20.791], [6.353, 6.64, 16.391], [7.827, 8.269, 17.678], [7.058, 5.633, 21.064], [0.039, 0.116, 23.119], [3.52, 8.129, 20.658], [8.67, 5.847, 19.037], [0.033, 3.931, 24.644], [5.284, 9.496, 22.83], [3.698, 4.512, 19.244], [6.979, 4.304, 19.523], [5.375, 7.157, 20.486], [1.721, 6.942, 20.447], [4.666, 5.42, 15.597], [3.147, 9.659, 16.192], [0.036, 6.741, 24.586], [3.537, 1.491, 24.592], [1.786, 4.245, 22.828], [8.73, 7.153, 20.649], [1.726, 1.328, 20.364], [8.788, 9.5, 22.826], [1.788, 1.518, 22.638], [8.789, 6.77, 22.632], [8.785, 2.778, 24.213], [0.036, 9.183, 24.644], [8.794, 1.282, 20.197], [7.033, 3.929, 24.639], [5.282, 1.516, 22.632], [7.037, 1.49, 24.583], [10.323, 4.355, 19.328], [3.388, 9.339, 19.034], [5.285, 6.768, 22.635], [7.25, 1.885, 18.714], [5.284, 2.779, 24.213], [8.785, 4.248, 22.825], [8.791, 1.52, 22.63], [0.035, 5.364, 23.118], [1.788, 6.767, 22.635], [7.036, 0.113, 23.117], [0.066, 5.469, 20.984], [3.536, 3.932, 24.646], [1.462, 1.791, 16.365], [7.035, 5.365, 23.118], [3.536, 0.114, 23.124], [0.246, 2.363, 19.041], [4.452, 0.582, 18.33], [6.048, 9.572, 15.827], [3.493, 5.619, 20.932], [10.242, 4.875, 17.257], [1.788, 9.493, 22.826], [8.787, 8.031, 24.214], [7.078, 8.176, 20.544], [3.535, 6.74, 24.59], [0.036, 1.49, 24.59], [5.283, 4.246, 22.824], [3.71, 4.634, 17.15], [7.036, 9.181, 24.643], [5.449, 5.746, 19.08], [5.291, 3.364, 19.903], [5.092, 8.396, 18.528], [9.44, 0.136, 18.496], [10.094, 7.457, 17.27], [5.371, 1.271, 20.198], [9.026, 8.056, 14.842], [1.584, 6.554, 16.933], [0.345, 0.223, 12.179], [2.185, 2.821, 14.272], [2.739, 2.916, 19.907], [4.001, 1.664, 15.098], [7.648, 2.538, 17.162], [2.031, 0.355, 11.77], [1.8, 0.305, 18.523], [4.171, 4.809, 12.031], [3.455, 4.625, 14.171], [6.105, 4.565, 14.267], [3.952, 9.09, 13.352], [6.141, 8.34, 17.071], [9.396, 9.092, 17.606], [1.307, 8.096, 15.004], [10.495, 0.491, 21.015], [3.068, 8.527, 14.86], [4.734, 6.788, 12.509], [7.195, 0.42, 20.972], [10.36, 9.698, 13.524], [0.564, 4.046, 14.937], [3.566, 7.044, 15.658], [7.381, 4.272, 17.543], [5.716, 0.476, 14.416], [0.238, 1.117, 17.549], [8.486, 8.567, 12.765], [9.414, 2.438, 16.675]]}, "structure_after_r2SCAN": {"cell_angstrom": [10.5, 10.5, 30.0], "elements": "O O O O O O O O O Si O O Si Si O Si Si Si O O O O O O O Si O O O O O Si O O O O O O O O O O Si Si Si O Si O O O Si O O O Si Si O O Si Si Si O Si O Si Si O O Si O Si Si O Hf O O Hf Hf Hf O O Hf Hf O O O O Hf O O O O Hf Hf Hf Hf Hf O O O O Hf Hf O O O Hf O Hf O O O Hf Hf O O Hf O O Hf O Hf O O O Hf Hf O O O O O O Hf O O O O O O O O O O O Ho O Ho Al Ho O O Al O O Ho O O O Al Al O O Al O O O O O O Ho Al Ho O", "tags": "011011101101010001010010001001110010000111001101111111010001000001001111211122121221111211221111112221122222122211212222221212211111221222121111111111111111111111111111111111", "positions_angstrom": [[2.528, 2.356, 7.892], [3.097, 5.695, 10.279], [8.899, 2.134, 10.8], [9.384, 2.866, 5.62], [5.387, 8.873, 10.691], [3.098, 3.039, 11.874], [10.386, 4.368, 11.767], [5.701, 1.542, 8.278], [3.852, 1.462, 10.049], [2.197, 7.001, 10.086], [9.777, 0.232, 5.889], [0.707, 6.717, 10.676], [1.121, 2.605, 8.666], [9.554, 3.006, 12.018], [4.651, 5.591, 5.35], [5.046, 5.304, 8.504], [5.757, 1.38, 6.665], [8.729, 9.608, 9.743], [10.267, 6.33, 7.705], [8.656, 4.874, 14.69], [6.161, 8.542, 8.007], [0.676, 4.146, 8.51], [1.699, 5.71, 18.359], [8.3, 8.687, 6.338], [2.06, 7.514, 8.49], [2.782, 2.344, 6.274], [2.861, 8.217, 10.975], [6.246, 7.569, 5.564], [6.214, 5.723, 7.472], [7.806, 8.239, 10.015], [9.72, 9.82, 11.029], [9.932, 5.858, 11.191], [2.756, 3.814, 5.586], [6.211, 10.37, 6.19], [6.187, 2.135, 10.881], [10.495, 1.789, 7.825], [9.468, 9.701, 8.344], [2.093, 6.323, 6.181], [4.251, 1.66, 6.052], [7.386, 0.372, 12.411], [1.27, 2.121, 10.165], [6.956, 2.681, 14.91], [6.706, 8.83, 6.51], [8.045, 3.649, 6.206], [4.26, 8.367, 11.816], [0.02, 1.98, 12.805], [3.29, 5.213, 6.168], [10.41, 10.203, 16.039], [8.135, 3.363, 12.722], [5.504, 6.518, 9.598], [7.537, 1.242, 11.039], [5.187, 3.933, 9.46], [7.595, 0.256, 9.758], [9.016, 6.707, 12.155], [1.117, 7.121, 7.219], [10.0, 4.202, 15.432], [1.428, 1.684, 5.625], [7.371, 4.934, 5.378], [9.78, 4.975, 8.471], [2.603, 1.748, 11.047], [6.162, 5.963, 5.867], [6.855, 2.518, 6.229], [9.676, 9.382, 6.773], [8.59, 4.231, 7.646], [10.389, 1.69, 6.193], [6.204, 8.025, 9.555], [3.717, 4.89, 7.698], [0.492, 8.458, 6.528], [7.422, 3.995, 14.0], [9.106, 5.373, 9.862], [5.18, 2.274, 9.605], [10.444, 8.896, 15.006], [3.536, 9.7, 23.949], [3.227, 1.402, 16.3], [10.328, 8.541, 19.169], [8.729, 3.87, 19.591], [1.787, 3.299, 23.519], [1.788, 8.548, 23.516], [8.468, 6.747, 16.289], [7.039, 7.259, 23.885], [2.278, 8.133, 17.834], [3.536, 5.884, 22.418], [5.288, 8.547, 23.517], [3.436, 0.654, 20.156], [6.504, 7.123, 15.787], [8.074, 8.577, 17.29], [7.065, 6.109, 20.344], [0.041, 0.635, 22.418], [3.507, 8.58, 19.976], [8.689, 6.224, 18.351], [0.035, 4.45, 23.942], [5.286, 10.015, 22.129], [3.758, 4.911, 18.613], [7.011, 4.749, 18.781], [5.382, 7.606, 19.803], [1.776, 7.358, 19.692], [4.836, 5.821, 15.091], [3.268, 10.02, 15.868], [0.038, 7.26, 23.885], [3.539, 2.01, 23.891], [1.788, 4.764, 22.127], [8.657, 7.59, 19.906], [1.763, 1.744, 19.718], [8.79, 10.018, 22.125], [1.79, 2.037, 21.937], [8.791, 7.289, 21.931], [8.787, 3.297, 23.512], [0.038, 9.702, 23.943], [8.791, 1.774, 19.601], [7.035, 4.448, 23.938], [5.284, 2.035, 21.931], [7.039, 2.009, 23.882], [10.314, 4.8, 18.704], [3.459, 9.727, 18.31], [5.287, 7.286, 21.934], [7.228, 2.434, 18.125], [5.286, 3.298, 23.512], [8.787, 4.767, 22.124], [8.793, 2.039, 21.929], [0.037, 5.883, 22.417], [1.79, 7.286, 21.934], [7.038, 0.632, 22.416], [0.056, 6.095, 20.283], [3.538, 4.451, 23.945], [1.444, 2.148, 15.802], [7.037, 5.884, 22.417], [3.538, 0.633, 22.422], [0.295, 2.817, 18.431], [4.518, 1.025, 17.735], [6.321, 9.969, 15.354], [3.461, 6.096, 20.233], [10.174, 5.243, 16.676], [1.79, 10.012, 22.125], [8.789, 8.55, 23.513], [7.053, 8.648, 19.96], [3.537, 7.259, 23.889], [0.038, 2.009, 23.889], [5.285, 4.765, 22.122], [3.727, 5.008, 16.551], [7.038, 9.7, 23.942], [5.454, 6.19, 18.373], [5.35, 3.875, 19.372], [5.231, 8.843, 17.948], [9.4, 0.607, 18.006], [10.379, 7.854, 16.506], [5.342, 1.779, 19.588], [9.016, 8.006, 14.652], [1.782, 6.657, 16.262], [0.315, 0.28, 12.239], [2.227, 3.184, 13.87], [2.892, 3.217, 19.106], [4.029, 1.999, 14.606], [7.652, 2.931, 16.533], [2.036, 0.527, 11.936], [1.805, 0.652, 17.945], [4.424, 4.984, 11.812], [3.543, 4.918, 13.792], [6.168, 4.906, 13.66], [4.101, 9.418, 13.099], [6.404, 8.771, 16.608], [9.729, 9.361, 17.575], [1.454, 8.305, 14.627], [10.51, 0.941, 20.362], [3.144, 8.884, 14.554], [4.798, 7.001, 12.457], [7.167, 0.906, 20.306], [10.238, 9.726, 13.502], [0.768, 4.562, 14.566], [3.714, 7.389, 15.246], [7.297, 4.681, 16.767], [5.76, 0.778, 13.958], [0.202, 1.437, 16.962], [8.474, 8.663, 12.682], [9.426, 2.781, 16.065]]}, "notes_on_the_results": {"known_limit": "Where our DFT code holds a lanthanide's 4f shell in the core, it uses pslibrary's PAW files with an added f projector. That projector was set by agreement with VASP, so a repeat in VASP isn't wholly independent. "}, "run_times": ["melt and quench of 2 cells with the learned potential PET-MAD, 64 runs (174 atoms): 2,247 to 5,195 s each on 4 vCPUs (AMD EPYC, Intel Xeon).", "r²SCAN relaxation in our DFT code, 128 runs (174 atoms): 154 to 872 s each on 16 vCPUs (AMD EPYC, Intel Xeon).", "HSE06 single point in our DFT code, 4 runs (174 atoms): 819 to 1,365 s each on 16 vCPUs (AMD EPYC, Intel Xeon)."]}